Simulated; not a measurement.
{"formula": "Tl2CeScTe4", "space_group": "P2/m", "property": "relaxed structure and formation energy", "method": {"name": "r²SCAN+rVV10", "program": "our DFT code"}, "notes": ["A learned potential took the relaxation's first steps, and DFT finished it. No distortion of lower symmetry was looked for, except any that an order of spins or orbitals brings, so the crystal may be unstable against one.", "The values with spin–orbit coupling rest on a further run, with no atom moved and the spins started along c. All the others leave it out. In our tests on six compounds, our DFT code and VASP differed by 0.01 eV per atom on average in the coupling's effect on the formation energy.", "The hull is built from a list of measured and predicted phases of these elements, in the same method. Most of those were relaxed by a learned potential and then loosely by DFT, which in a few left the potential's cell as it was.", "In our tests the cohesive energies of 22 transition metals missed by 0.4 eV per atom on average, and a compound carries its elements' errors in proportion.", "Without spin–orbit coupling, which lowers free atoms of Tl, Pb, Bi and Po, the cohesive energy is too high.", "A label such as Tl1 counts that element's sites, in the structure's order.", "Our list of phases has no other structure of this formula, so none was compared.", "r²SCAN leaves the 4f electron of trivalent Ce at the Fermi level, which can make an insulator a metal. A partly filled 4f shell has several states in r²SCAN, and a calculation can end in one that is up to 0.1 eV per atom above the lowest.", "Its gap is called direct or indirect in the zone of the magnetic cell, which is twice as large as the crystal's primitive cell and folds its bands.", "Beside the open 4f shell of trivalent Ce, Eu or Yb, the gap in r²SCAN+rVV10 usually opens at the 4f levels, and was 4 to 8 times too narrow in our tests on five oxides.", "r²SCAN+rVV10 can choose the wrong magnetic order, or give one to a crystal that really has none.", "The moment on Ce is the spin alone, without the orbital moment, which opposes the spin and is usually larger."], "structure": {"cell": {"a": 7.669, "b": 4.402, "c": 8.42, "beta": 107.32}, "sites": [["Tl", "1a", 0, 0, 0], ["Tl", "1e", 0.5, 0.5, 0], ["Ce", "1f", 0, 0.5, 0.5], ["Sc", "1g", 0.5, 0, 0.5], ["Te", "2m", 0.2583, 0, 0.7183], ["Te", "2n", 0.2817, 0.5, 0.2913]], "relaxed_in": "r²SCAN+rVV10", "before_relaxation": {"source": "a calculated one from the Alexandria database", "space_group": "P2/m", "cell": {"a": 7.677, "b": 4.424, "c": 8.542, "beta": 107.19}, "sites": [["Tl", "1a", 0, 0, 0], ["Tl", "1e", 0.5, 0.5, 0], ["Ce", "1f", 0, 0.5, 0.5], ["Sc", "1g", 0.5, 0, 0.5], ["Te", "2m", 0.2556, 0, 0.7152], ["Te", "2n", 0.2815, 0.5, 0.294]]}}, "values": {"formation_energy_eV_per_atom": -1.141, "energy_above_hull_meV_per_atom": 21, "cohesive_energy_eV_per_atom": 4.05, "band_gap_eV": 0.6, "gap_is_direct": false, "least_direct_gap_eV": 0.72, "density_g_per_cm3": 6.76, "volume_Å3_per_atom": 33.92, "magnetic_order": "antiferromagnetic", "kind_of_order_is_decided_in_this_method": true, "net_moment_μB_per_formula_unit": 0.0, "formation_energy_with_spin_orbit_eV_per_atom": -1.102, "band_gap_with_spin_orbit_eV": 0.5, "dimensions_of_bonding": 3, "is_polar": false, "nearest_neighbours_Å": {"Sc–Te": 2.97, "Ce–Te": 3.16, "Tl–Te": 3.36}, "neighbours": {"Tl1": "6 Te (2 at 3.51 and 4 at 3.52 Å) [TlTe₆ octahedron, angles 77 to 103°]", "Tl2": "6 Te at 3.36 Å [TlTe₆ octahedron, angles 77 to 103°]", "Ce": "6 Te at 3.16 Å [CeTe₆ octahedron, angles 85 to 95°]", "Sc": "6 Te (2 at 2.97 and 4 at 3.00 Å) [ScTe₆ octahedron, angles 85 to 95°]", "Te1": "1 Sc at 2.97 Å, 2 Ce at 3.16 Å and 3 Tl (2 at 3.36 and 1 at 3.51 Å)", "Te2": "2 Sc at 3.00 Å, 1 Ce at 3.16 Å and 3 Tl (1 at 3.36 and 2 at 3.52 Å)"}, "lowest_mixture_of_other_formulas": [{"formula": "TlCeTe2", "space_group": "R-3m", "share_of_atoms": 0.5, "formation_energy_eV_per_atom": -1.244, "structure_is_by_analogy": true}, {"formula": "TlScTe2", "space_group": "R-3m", "share_of_atoms": 0.5, "formation_energy_eV_per_atom": -1.079, "structure_is_from": "the Materials Project"}], "energy_above_that_mixture_meV_per_atom": 21}, "notes_on_the_results": {"notes": ["Through its 6 Te, Tl1 shares edges with 6 Tl, 4 Ce and 2 Sc, and corners with 6 Sc. Through its 6 Te, Tl2 shares edges with 6 Tl, 2 Ce and 4 Sc, and corners with 6 Ce. Through its 6 Te, Ce shares edges with 6 Tl, 2 Ce and 4 Sc, and corners with 6 Tl. Through its 6 Te, Sc shares edges with 6 Tl, 4 Ce and 2 Sc, and corners with 6 Tl.", "The formation energy is relative to hcp Tl, fcc Ce, hcp Sc (ferromagnetic in r²SCAN+rVV10, unlike the real metal; the moments lower that metal by about 40 meV per Sc atom) and trigonal Te.", "Spin–orbit coupling changes the gap by at most a third, and on average narrows the direct gaps by under a third of the least one, so the bands are taken not to be inverted by it."], "on_the_method": {"known_error": "On compounds with a large volume per atom in our tests, it missed measured formation enthalpies by 0.06 eV per atom and volumes by 1.7% on average. Its competing phases and elements may have used any of our builds. Put on one zero, their energies agreed within 0.13 meV per atom in nine of ten, but about one magnetic run in fifty ended in another state."}}, "run_times": {"relaxation_and_ground_state": ["The learned potential PET-MAD, first guess at the structure, which DFT may not use (8 atoms): 14 s on 4 vCPUs (Intel Xeon).", "Our DFT code, r²SCAN+rVV10 single point, 5 runs (8 atoms, spin-polarised): from 63 s (72 k-points, light settings) to 2.9 min (36 k-points) on 4 vCPUs (Intel Xeon), summing to 7.8 min.", "Our DFT code, r²SCAN+rVV10 single point, 8 runs (spin-polarised): from 18 s (16 atoms, 40 k-points, light settings) to 64 s (8 atoms, 192 k-points) on 16 vCPUs (Intel Xeon), summing to 4.9 min.", "Our DFT code, r²SCAN+rVV10 relaxation, 4 runs (spin-polarised): from 1.8 min (8 atoms, 150 k-points, 3 steps) to 2.1 min (8 atoms, 72 k-points, 7 steps) on 16 vCPUs (Intel Xeon), summing to 7.9 min.", "Our DFT code, r²SCAN+rVV10 single point (8 atoms, 72 k-points, light settings): 20 s on 4 vCPUs (Intel Xeon).", "Our DFT code, r²SCAN+rVV10 single point with band energies, 3 runs (16 atoms, spin-polarised): from 82 s (75 k-points, bands at 10 k-points) to 2.6 min (75 k-points, bands at 85 k-points) on 16 vCPUs (Intel Xeon), summing to 5.5 min.", "Our DFT code, r²SCAN+rVV10+SOC single point with band energies, 2 runs (16 atoms, 24 k-points): 10 min (bands at 9 k-points) and 31 min (with a search for the band edges over many further k-points) on 16 vCPUs (Intel Xeon).", "Together these used 16 vCPU-hours."]}}